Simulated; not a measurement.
{"formula": "Nb5Te4", "space_group": "I4/m", "property": "surface energy and work function", "of": {"face": "(1 1 0)", "termination": "Te, with Nb at 0.31 Å beneath it as cut"}, "method": {"name": "r²SCAN on a slab", "program": "dft", "known_error": "In our r²SCAN tests, work functions were 0.2 eV too low on average and up to 0.7 (37 faces of 16 crystals), and five elements' mean surface energies within 21% of measurement; compounds' are untested."}, "notes": ["The surface stress is rough: in our test on one face of a metal, it went from 0.8 to 1.9 N/m with the mesh and the thickness.", "The cut breaks 7.3 Nb–Nb (3.56 Å) and 7.3 Nb–Te (2.79 Å) bonds per nm², for the two new faces together.", "The slab is bare and stoichiometric. A learned potential (PET-OMat) chose its cut and starting positions, from which r²SCAN relaxed it. A reconstruction may have been missed, and no other thickness was tried.", "The values leave out spin–orbit coupling.", "The remaining notes are on the crystal's structure and ground state.", "A real form can lie above another if it is made at high pressure or temperature. DFT can also misrank two forms, as r²SCAN puts rutile above anatase, and hcp Co above bcc."], "caution": "Some of these results are doubtful; see the notes after them.", "values": {"surface_energy_J_per_m2": 0.36, "work_function_eV": 3.85, "tensile_surface_stress_averaged_over_directions_N_per_m": -0.6, "outer_atoms_move_out_from_slab_middle_A": {"Te": 0.01}}, "structure": {"cell": {"a": 10.377, "c": 3.709}, "sites": [["Nb", "2a", 0, 0, 0], ["Nb", "8h", 0.3131, 0.382, 0], ["Te", "8h", 0.0624, 0.2844, 0]], "relaxed_in": "r²SCAN", "starting_structure": "a measured one from the Crystallography Open Database", "slab": {"atoms": 18, "thickness_A": 14.7, "surface_cell": {"a": 3.71, "b": 7.57, "gamma": 75.8}}}, "ground_state": {"method": "r²SCAN", "program": "dft", "energy_above_hull_meV_per_atom": 17, "magnetic_order": "none"}, "notes_on_the_results": {"notes": ["The atoms of so soft a crystal can stay where the learned potential left them, with forces under the limit, so the outer atoms' moves are unsure.", "The remaining notes are on the crystal's structure and ground state.", "The crystal lies 17 meV per atom above another structure of this formula, one from the Materials Project in space group I4/m too, with much the same sites but 8% larger in volume."]}, "run_times": {"this_property": ["The learned potential PET-OMat, first guess at the structure, which DFT may not use (9 atoms): 13 s on 4 vCPUs (AMD EPYC).", "The learned potential PET-OMat, screening and relaxations of candidate slabs, 3 runs (at most 112 atoms): from 58 s (1 face) to 4.0 min (14 faces) on 16 vCPUs, summing to 6.2 min.", "r²SCAN relaxation in a fixed cell, 3 runs (cell with vacuum): from 1.7 min (18 atoms, 50 k-points, 9 steps) to 33 min (54 atoms, 25 k-points, 16 steps) on 16 vCPUs (AMD EPYC), summing to 55 min.", "r²SCAN single point, 6 runs: from 19 s (9 atoms, 1,080 k-points) to 5.0 min (54 atoms, 64 k-points, cell with vacuum) on 16 vCPUs (AMD EPYC), summing to 14 min.", "Together these used 20 vCPU-hours.", "These runs were for 3 cuts of its faces together."]}}